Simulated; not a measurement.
{"formula": "BaPtSnGe2", "space_group": "I4mm", "property": "band gap", "method": {"name": "HSE06, without phonons or spin–orbit coupling", "program": "dft", "known_error": "In our tests HSE06 closed several narrow gaps, of up to 0.3 eV, and an optical one of 0.75 eV. A zero can also be false where the real crystal has a lower symmetry."}, "values": {"band_gap_eV": 0.0, "band_gap_with_spin_orbit_eV": null}, "structure": {"cell": {"a": 4.726, "c": 10.525}, "sites": [["Ba", "2a", 0, 0, 0], ["Pt", "2a", 0, 0, 0.3452], ["Sn", "2a", 0, 0, 0.603], ["Ge", "4b", 0, 0.5, 0.2542]], "relaxed_in": "r²SCAN", "starting_structure": "a calculated one from the Open Quantum Materials Database"}, "ground_state": {"method": "r²SCAN", "program": "dft", "energy_above_hull_meV_per_atom": 20, "band_gap_eV": 0.0, "band_gap_with_spin_orbit_eV": 0.0, "magnetic_order": "none"}, "notes_on_the_results": {"notes": ["HSE06 with spin–orbit coupling wasn't run, since so plain a metal would have no gap with it either."]}, "run_times": {"this_property": ["HSE06 single point with band energies (5 atoms, 147 k-points, bands at 5 k-points): 21 s on 16 vCPUs (AMD EPYC)."]}}